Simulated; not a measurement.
{"formula": "RbCuGaF6", "space_group": "C2", "property": "band gap", "method": {"name": "HSE06, without phonons or spin–orbit coupling", "program": "dft", "known_error": "In our tests on 44 magnetic insulators of 3d metals, HSE06 missed the measured gap, mostly an edge of absorption, by 0.7 eV on average, and was usually too wide."}, "notes": ["The least direct gap is taken within one spin.", "Excitations within a partly filled d shell can absorb light far below this gap.", "Coordinates of k are in the reciprocal axes of the conventional cell.", "The remaining notes are on the crystal's structure and ground state.", "r²SCAN can choose the wrong magnetic order, or give one to a crystal that really has none."], "caution": "The crystal's structure or ground state is in some doubt; see the notes after the results.", "values": {"band_gap_eV": 4.72, "gap_type": "indirect", "valence_top_at": "zone-boundary point k = (0, 0, 0.5)", "conduction_bottom_at": "zone-boundary point k = (0, 1, 0.5)", "least_direct_gap_eV": 4.77, "least_direct_gap_at": "zone-boundary point k = (0, 1, 0.5)", "sizes_of_the_largest_moments_within_atomic_spheres_μB": {"Cu": 0.83}}, "structure": {"cell": {"a": 5.408, "b": 8.853, "c": 6.088, "beta": 92.11}, "sites": [["Rb", "2a", 0, 0, 0], ["Cu", "2b", 0, 0.6798, 0.5], ["Ga", "2b", 0, 0.3426, 0.5], ["F", "4c", 0.118, 0.5117, 0.6753], ["F", "4c", 0.1572, 0.2114, 0.6961], ["F", "4c", 0.1973, 0.83, 0.658]], "relaxed_in": "r²SCAN", "starting_structure": "a calculated one from the Alexandria database"}, "ground_state": {"method": "r²SCAN", "program": "dft", "energy_above_hull_meV_per_atom": 33, "band_gap_eV": 1.31, "magnetic_order": "ferromagnetic", "kind_of_order_is_decided_in_this_method": false}, "notes_on_the_results": {"notes": ["Both edges belong to the minority spin.", "The remaining notes are on the crystal's structure and ground state.", "The crystal lies 33 meV per atom above another structure of this formula, one built by analogy with a form of RbCuAlF₆, in space group Pnma.", "The magnetic order is undecided, since the lowest states are too close to rank with confidence."]}, "run_times": {"this_property": ["HSE06 single point with band energies (9 atoms, 48 k-points, bands at 3 k-points, spin-polarised): 37 s on 16 vCPUs (Intel Xeon)."]}}